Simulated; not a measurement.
{"formula": "ZrGe2", "space_group": "Cmcm", "property": "orbital make-up of the electronic states", "method": {"name": "r²SCAN, with Löwdin's projections of the states", "program": "our DFT code", "known_error": "In our tests on 61 crystals, our DFT code and VASP agreed within 0.05 eV on a centre and 1 point on a share nine times in ten, but another choice of orbitals often changes a share by 10 to 60% of itself, and typically moves a centre by 0.1 eV, or by 0.3 for an early metal's d and 0.7 for a metal's p."}, "notes": ["Our DFT code projects the states on free atoms' orbitals, made orthogonal by Löwdin's method, and our own script averages over energy, so counts and shares are approximate.", "A shell's centre is the mean energy of the middle 80% of its filled states, over all its element's atoms, and its marks are the means around their 10% and 90% points. Its count includes its share of the bonds, so a formally empty shell has one too.", "Energies are from the Fermi level, and states are counted down to −17 eV. A shell may have gaps between its marks, so its centre is a mean and needn't be a level. Weight in a distant band can pull a mark far out, and the centre too.", "Densities of states are of both spins, and are converged to about 5%, except beside narrow peaks and in dips. Those at the Fermi level are averaged over about 0.1 eV, so beside a steep edge they take in its tail.", "The rest of the states lies in shells that aren't named, such as most elements' outer s, or in no orbital, as between the atoms. Most metals' empty p shells aren't projected on, so their neighbours' counts and shares take in part of that weight."], "structure": {"cell": {"a": 3.815, "b": 15.235, "c": 3.77}, "sites": [["Zr", "4c", 0, 0.1062, 0.25], ["Ge", "4c", 0, 0.4425, 0.25], ["Ge", "4c", 0, 0.7496, 0.25]], "relaxed_in": "r²SCAN", "starting_structure": "a measured one from the Crystallography Open Database"}, "values": {"filled_shells": {"Zr 4d": {"electrons_per_atom": 3.2, "centre_eV": -2.89, "lower_mark_eV": -7.7, "upper_mark_eV": -0.9}, "Ge 4s": {"electrons_per_atom": 1.4, "centre_eV": -9.13, "lower_mark_eV": -11.9, "upper_mark_eV": -4.4}, "Ge 4p": {"electrons_per_atom": 2.7, "centre_eV": -3.81, "lower_mark_eV": -8.7, "upper_mark_eV": -1.6}}, "states_at_the_fermi_level_per_eV_per_atom": 0.26, "mean_states_per_eV_per_atom_in_ranges_from_the_fermi_level": {"−1.5 to 0 eV": 0.26, "−0.3 to 0 eV": 0.15, "0 to 0.3 eV": 0.37, "0 to 1.5 eV": 0.45}, "shares_at_the_fermi_level_percent": {"Zr 4d": 51, "Ge 4p": 34, "Ge 4s": 12, "the rest": 4}, "states_at_the_fermi_level_per_eV_per_atom_of_its_element": {"Zr 4d": 0.39, "Ge 4s": 0.047, "Ge 4p": 0.13}}, "ground_state": {"method": "r²SCAN", "program": "our DFT code", "energy_above_hull_meV_per_atom": 0, "magnetic_order": "none"}, "notes_on_the_results": {"notes": ["Within 1.5 eV of the Fermi level the density of states, per eV and atom and averaged over about 0.1 eV, is highest (0.54) at the upper end of that range. Within 1.5 eV of the Fermi level it is lowest (0.11) at −0.25 eV."]}, "run_times": {"this_property": ["Our DFT code, r²SCAN single point with density of states (6 atoms, 10×10×10 k-mesh, 5,508-point k-mesh for the density of states): 13 s on 16 vCPUs (AMD EPYC)."]}}